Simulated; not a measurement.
{"formula": "Ca2AuIn3", "space_group": "Pmm2", "property": "optical response and colour of a metal", "method": {"name": "r²SCAN", "program": "dft", "known_error": "In our tests on 21 metals, its reflectance near 633 nm missed the measured one by 4 percentage points in the median, but by 19 to 28 in copper, TiN and AuAl₂, and in an earlier test by 38 in VN."}, "notes": ["The spectrum is that of independent particles, without local fields or spin–orbit coupling. The free electrons' damping isn't calculated, but taken as 0.1 eV. The transitions between bands are smeared by 0.1 eV, and their lifetimes, which would smooth peaks and dips, are left out.", "A reflectance is a flat surface's at normal incidence, and the colour is that of its mirror reflection in daylight. They and ε are means over polarisations. The film is free-standing and has that mean ε, and the sunlight is AM1.5G. The sphere is far smaller than the wavelength, and a value for a range is a mean over photon energy. The dip is the lowest clear local minimum from 390 to 750 nm, and its place is only rough.", "The lowest plasmon is taken as the first energy at which ε₁ rises through zero with an ε₂ under 2, or under 5 if that zero is sharp. The strongest peak of energy loss can lie far higher. Over 8 eV ε₁ often grazes zero, so the plasmon can be many eV wide, and another zero could have counted. Its energy hasn't been tested against measurement."], "values": {"unscreened_plasma_energy_of_free_electrons_eV": 4.96, "least_unscreened_plasma_energy_over_polarisations_eV": 3.38, "polarisation_of_plasmon_and_onset": "along a", "lowest_plasmon_eV": 11.18, "interband_onset_eV": null, "reflectance_percent": {"450 nm": 46, "550 nm": 58, "633 nm": 69, "650 nm": 70}, "permittivity_at_633_nm": {"ε1": -8.9, "ε2": 22}, "dip_in_reflectance": {"wavelength_nm": 420, "reflectance_percent": 46}, "interband_ε2": {"0.5 eV": 22, "0.75 eV": 23, "1 eV": 23, "1.25 eV": 13, "1.5 eV": 22, "2 eV": 20, "3 eV": 11, "5 eV": 5.2}, "plasmonic_quality_−ε1/ε2_at_633_nm": 0.41, "colour_CIELAB": {"L*": 82, "a*": 3, "b*": 12, "C*": 13}, "sunlight_absorbed_by_an_opaque_piece_percent": 36, "daylight_through_a_10_nm_film_percent": 27, "width_of_hyperbolic_range_eV": 0.0, "absorption_of_a_small_sphere_in_water_um2_per_um3": {"400 to 700 nm": 24, "700 to 1350 nm": 3.4}, "mean_interband_ε2_from_800_to_2500_nm": 20}, "structure": {"cell": {"a": 3.719, "b": 4.861, "c": 8.476}, "sites": [["Ca", "1a", 0, 0, 0], ["Ca", "1b", 0, 0.5, 0.4628], ["Au", "1c", 0.5, 0, 0.3086], ["In", "1c", 0.5, 0, 0.6346], ["In", "1d", 0.5, 0.5, 0.1523], ["In", "1d", 0.5, 0.5, 0.8136]], "relaxed_in": "r²SCAN", "starting_structure": "a calculated one from the Alexandria database"}, "ground_state": {"method": "r²SCAN", "program": "dft", "energy_above_hull_meV_per_atom": 44, "magnetic_order": "none"}, "notes_on_the_results": {"notes": ["The free electrons' plasma energy is 4.96 eV (7.1 along a, 3.5 along b and 3.4 along c). The plasmon is given for light polarised along a, where the crystal conducts best. That polarisation's ε₁ first rises through zero at 2.62 eV, but with an ε₂ of 5.1 that is too damped to count as a plasmon. The lowest zero that is sharp, or has little loss, is the plasmon at 11.18 eV.", "Up to 8 eV, the mean ε₂ of the transitions between bands has a local peak of 32 at 1.7 eV. For light polarised along a, the ε₂ of the transitions between bands is already over 1 at 0.3 eV, the lowest energy that is looked at, so no onset is given. A clear window, in which it stays under 1 just above the plasmon, is looked for only where the plasmon lies under 5 eV.", "At 633 nm, depending on the polarisation, it reflects 73% along a, 66% along b and 67% along c, a contrast of 6 points by the unrounded values.", "The absorption of a small sphere of it in water has no strong, clear peak between 0.5 and 5 eV, but rises to 97 μm² per μm³ by 5 eV. The sphere's plasmon needs ε₁ near −3.5 and a small ε₂.", "From 0.55 eV to 1.76 eV, ε₁ is negative for one polarisation and positive for another, and that is the widest of several such stretches. But to count as hyperbolic it has to be larger in size than ε₂ in both, and no such range is 0.05 eV wide. Within that stretch it comes nearest at 1.40 eV, where ε is −21 + 4.3i along a, 17 + 20i along b and 22 + 25i along c."]}, "run_times": {"this_property": ["r²SCAN single point with independent-particle optics (6 atoms, 378 k-points, 189-point k-mesh for the optics, 94 bands, k·p interpolation between the k-points): 81 s on 4 vCPUs (Intel Xeon)."]}}